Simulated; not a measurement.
{"formula": "MgF2", "space_group": "P4_2/mnm", "property": "core-level binding energy in X-ray photoemission", "of": {"line": "F 1s"}, "method": {"name": "HSE06 without the valence electrons' spin–orbit coupling, with a core electron taken out of one atom in a supercell of 48 atoms, and the valence electrons relaxed (ΔSCF)", "program": "dft", "known_error": "In our tests without moments, this calculation in HSE06 missed 25 measured lines of B to Ti by 0.45 eV on average, mostly on the low side."}, "notes": ["The hole leaves the supercell charged. The DFT code adds 1.33 eV for its periodic images, with the electrons' permittivity of 1.9 to 2.0 that it gives in r²SCAN.", "Counted from the valence band's top, an energy tells as much of that top as of the atom's charge, and a spectrum that is counted from the Fermi level would lie higher.", "The energies are the calculation's own, with no measured line to set their scale. In the supercell, the DFT code's search for a lower state of the electrons was off. Satellites, vibrations and surfaces are left out.", "The remaining notes are on the crystal's structure and ground state.", "The gap of a halide in r²SCAN is typically 25 to 35% too narrow, by our tests."], "structure": {"cell": {"a": 4.622, "c": 3.046}, "sites": [["Mg", "2a", 0, 0, 0], ["F", "4f", 0.3029, 0.3029, 0]], "relaxed_in": "r²SCAN", "starting_structure": "a measured one from the Crystallography Open Database"}, "values": {"binding_energy_from_the_valence_band_top_eV": 679.85, "counted_from": "the valence band's top"}, "ground_state": {"method": "r²SCAN", "program": "dft", "energy_above_hull_meV_per_atom": 0, "magnetic_order": "none"}, "notes_on_the_results": {"notes": ["The same calculation in plain r²SCAN gives 681.91 eV. Part of that difference is the core's own, and alike in all of the element's crystals."]}, "run_times": {"this_property": ["HSE06 single point (6 atoms, 64 k-points): 6 s on 16 vCPUs (AMD EPYC).", "r²SCAN DFPT permittivity and Born charges with their ground state (6 atoms, 128 k-points, 128-point k-mesh for the density and further k-points of its own for the field's response): 6 s on 4 vCPUs (AMD EPYC).", "pydefect, image-charge correction: 2 s on 4 vCPUs (AMD EPYC).", "HSE06 ΔSCF core-level binding energy from a ground state and a spin-polarised core-hole run (48 atoms, 2×2×2 k-mesh): 5.3 min on 16 vCPUs (AMD EPYC).", "r²SCAN single point (6 atoms, 64 k-points): 4 s on 4 vCPUs (AMD EPYC).", "r²SCAN ΔSCF core-level binding energy from a ground state and a spin-polarised core-hole run (48 atoms, 2×2×2 k-mesh): 20 s on 16 vCPUs (AMD EPYC).", "Together these used 93 vCPU-minutes."]}}